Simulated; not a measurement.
{"formula": "La3Ga4Si4", "space_group": "C2/m", "property": "electric field gradients and quadrupole couplings", "method": {"name": "r²SCAN", "program": "dft", "known_error": "In our tests on 74 crystals, 83 quadrupole couplings of various elements lay typically 10% from the measured ones, and within 25% four times in five, though small ones can be far off."}, "notes": ["The gradients are for atoms at rest. Vzz is the tensor's principal value of largest size. A coupling is the size of eQVzz/h, for the isotope's tabulated quadrupole moment Q (Stone, IAEA, INDC(NDS)-0833, 2021). A site's number counts its element's sites in the structure's order."], "caution": "Some of these results are doubtful; see the notes after them.", "values": {"sites": {"La1": {"Vzz_1e21_V_per_m2": 4.08, "asymmetry": 0.58, "isotope": "139La", "quadrupole_coupling_size_MHz": 20.3, "highest_NQR_line_MHz": 4.2}, "La2": {"Vzz_1e21_V_per_m2": -2.77, "asymmetry": 0.96, "isotope": "139La", "quadrupole_coupling_size_MHz": 13.8, "highest_NQR_line_MHz": 2.66}, "Ga1": {"Vzz_1e21_V_per_m2": 2.09, "asymmetry": 0.42, "Vzz_axis": "along c", "isotope": "69Ga", "quadrupole_coupling_size_MHz": 8.62, "highest_NQR_line_MHz": 4.44}, "Ga2": {"Vzz_1e21_V_per_m2": 2.9, "asymmetry": 0.39, "Vzz_axis": "along b", "isotope": "69Ga", "quadrupole_coupling_size_MHz": 12.0, "highest_NQR_line_MHz": 6.14}, "Si1": {"Vzz_1e21_V_per_m2": -2.65, "asymmetry": 0.17}, "Si2": {"Vzz_1e21_V_per_m2": -3.77, "asymmetry": 0.5}}}, "structure": {"cell": {"a": 24.427, "b": 4.309, "c": 4.564, "beta": 100.71}, "sites": [["La", "2a", 0, 0, 0], ["La", "4i", 0.3522, 0, 0.8509], ["Ga", "4i", 0.2006, 0, 0.7043], ["Ga", "4i", 0.4492, 0, 0.4323], ["Si", "4i", 0.0992, 0, 0.5901], ["Si", "4i", 0.2492, 0, 0.2525]], "relaxed_in": "r²SCAN", "starting_structure": "a calculated one from the Alexandria database"}, "ground_state": {"method": "r²SCAN", "program": "dft", "energy_above_hull_meV_per_atom": 116, "magnetic_order": "none"}, "notes_on_the_results": {"notes": ["By Löwdin's projections, Ga1's p orbital along the axis of Vzz holds 0.76 electrons, and the two across it 0.77 each on average; Ga2's p orbital along the axis of Vzz holds 0.70 electrons, and the two across it 0.82 each on average. These counts move charge from anions to cations, so they compare only between sites with like neighbours, and to about 0.03 electron. In our tests an imbalance of under 0.2 electron followed the gradient poorly.", "At La1, La2, Si1 and Si2, a coarser mesh of k-points may change the gradient by up to a quarter, or by 0.04 × 10²¹ V/m² where it is small.", "Where the asymmetry is near 1, Vzz's sign and axis say little.", "The remaining notes are on the crystal's structure and ground state.", "The crystal's relaxation began in space group P-1 with 11 atoms in the primitive cell, and ended within 0.03 Å of the higher symmetry of space group C2/m."]}, "run_times": {"this_property": ["r²SCAN single point with electric field gradients, 2 runs (11 atoms): 27 s (910 k-points) and 45 s (432 k-points) on 16 vCPUs.", "r²SCAN single point (11 atoms, 432 k-points): 40 s on 16 vCPUs (Intel Xeon).", "Together these used 30 vCPU-minutes."]}}